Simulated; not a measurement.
{"film": "amorphous In–Ga–Zn oxide (In:Ga:Zn = 2:3:1)", "defect": "one added H", "method": "Plane-wave PAW DFT in VASP 6.6.1, with the potentials In_d, Ga_d_GW, Zn, O and H, at 450 eV, in a periodic amorphous cell of about 72 metal atoms, made self-consistent at the one k-point (¼, ¼, ¼). Each run begins with a rough one in PBEsol, which in a charged cell gives a BRMIX warning, as it starts from neutral atoms. Every run is a single point at a structure that r²SCAN relaxed in our DFT code, in a cell that a learned potential had quenched. A defect's structure is a minimum from a search about one site. It needn't be the lowest there, nor its charge the stable one. The cell has one defect for about 100 O, and a uniform background cancels any charge. Its O are matched to the perfect film's by the least movement, which also names any vacant site, and a distance from the defect is from the nearest of that site and its H. r²SCAN and LAK are meta-GGAs, and HSE06 is a screened hybrid. A shift is a core electron's binding energy, as XPS sees it, less its element's mean in the perfect cell. An initial-state shift has no hole, and is that of the depth of r²SCAN's 1s level, for the metals too. A shift with the hole comes from the cost in total energy of taking an electron from one atom's O 1s, In 3d, Ga 2p or Zn 2p shell and out of the cell, while the valence electrons relax, without spin, and the atoms and the other core electrons are held. That cost less the 1s level's depth is set against its mean over eight O, or two atoms of that metal, drawn at random from the perfect cell, and the difference is added to the initial-state shift. A defect's cell is aligned with the perfect one on the levels of the half of the atoms that lie furthest from the defect. The atoms described are any hydroxyl's O, the nearest metal to any H on metal and, where electrons are trapped, the nearby metal or pair of metals whose spheres gain most s electrons in r²SCAN. Beside an H, those must also match the metals that hold the electrons in our DFT code. If that leaves no O or no metal, the most changed one is added, which is that within 4 Å whose 1s level the defect moves most, up or down. In, Ga and Zn count as bonded to O within 2.65, 2.35 and 2.5 Å, and to H within 2.45, 2.2 and 2.25, and H to O within 1.3.", "film's_making": "The film is modelled by 8 cubic, periodic and stoichiometric cells of 174 atoms, with no surface and no hydrogen of their own. A learned potential cooled each from a melt, at 10 K/ps from 1,900 to 700 K, at no pressure. r²SCAN relaxed the cells to zero pressure, though a cube keeps a shear stress of about 1 GPa, and aged them: it put a vacancy (neutral, and +2) or a proton at each O, or a hydride beside each metal atom, relaxed, undid that and relaxed again, and kept any form that was over 0.04 eV lower with no O–O or metal–metal bond. A wider search can still find lower ones. A sputtered or ALD film isn't made so, and its structure may differ.", "known_errors": "An initial-state shift can have the wrong sign beside a defect: in our first 450 or so defects, r²SCAN's hole added 0.4 to 1.0 eV at a hydroxyl, and took 0.3 to 1.0 eV from a metal with trapped electrons, 0.2 ± 0.1 from a hydride's metal and 0.1 ± 0.2 from an O beside a vacancy. Beside a charged defect that was alone, with no free carriers, the shifts would be roughly 0.2 eV higher for each positive charge and lower for each negative one, which can be 100% of them, and that isn't added. The few drawn atoms leave the zero of the shifts with a hole unsure by about 0.04 eV, or 8% of a shift of 0.5 eV. In five defects' cells, a cutoff of 600 eV or four k-points moved r²SCAN's shifts by at most 0.01 eV, or 2% of their mean size. Between gases, such shifts were within about 5% of those of PySCF with all electrons, though each metal had only two or three gases. No larger cell was tried, and no second code has repeated a film.", "lab_check": "Against hydroxyls' measured O 1s shifts in eight crystalline hydroxides and oxyhydroxides, r²SCAN's were 14% (0.16 eV) off on average, mostly too small, which passes our bar of 25%. LAK's and HSE06's were 12% off. In amorphous InGaZnO₄, ZnGa₂O₄ and ZnAl₂O₄, seven separations of O 1s from a metal's line, less the same in that metal's own oxide, were 92% (0.23 eV) off in r²SCAN, which misses that bar, though the sources themselves scatter by 0.1 to 0.3 eV. The shifts of metal–metal bonds in GaSe and InSe had the right sign and were 33% too small, but are too few for a test. No shift at a vacancy or a hydride was checked.", "series": "XPS shifts: added H atoms in amorphous In–Ga–Zn oxide (In:Ga:Zn = 2:3:1)", "cell": {"name": "cell 5, site 104", "atoms_with_no_defect": "In24 Ga36 Zn12 O102", "side_Å": 12.95, "film's_density_g/cm³": 5.81}, "charge": "+1", "hydrogen_is": "a hydroxyl", "atoms_within_4_Å_of_the_defect_or_described_below,_by_their_numbers_in_this_cell,_xyz_in_Å": "H 174: 0.00 0.00 0.00; O 120: -0.01 -0.96 0.22; O 87: -0.44 1.74 -0.28; Ga 45: -0.44 -1.05 2.27; Zn 67: -0.15 -1.70 -1.98; O 147: -2.10 -0.15 1.72; O 104: 0.29 0.82 2.66; Zn 64: 0.48 1.55 -2.34; In 1: 2.01 -2.00 0.52; In 6: -1.42 1.91 1.65; O 112: 2.18 1.07 -1.59; O 164: -0.59 -0.06 -2.89; In 18: -2.73 -1.38 0.04; O 126: 1.75 -2.12 -1.60; O 109: 2.95 -0.20 1.31; Ga 48: 2.10 1.13 2.30; O 173: 1.06 -2.15 2.41; In 7: 1.06 3.36 0.12; O 75: -3.19 -0.10 -1.53; O 97: -1.72 -2.84 -1.35; O 110: -1.82 -2.74 1.55; Ga 34: -1.62 3.05 -1.19; In 3: 2.94 -0.65 -2.54; O 158: -2.79 2.81 0.27; Ga 40: -2.44 0.43 -3.10; O 96: 2.43 2.76 1.52", "atoms": [{"line": "O 1s of atom 120", "is": "a hydroxyl's O", "neighbours_(and_how_many_O_each_metal_has)": "Ga at 2.10 Å (6 O), In at 2.29 Å (6 O), Zn at 2.32 Å (5 O); H at 0.989 Å", "from_the_defect_Å": 0.99, "in_the_perfect_film": "Ga at 1.94 Å (5 O), Zn at 1.99 Å (4 O), In at 2.15 Å (6 O)", "moved_from_there_Å": 0.38, "initial-state_shift_in_r²SCAN_eV": 0.5, "of_which_the_change_from_the_perfect_film_eV": 1.23, "shift_with_the_hole_eV": {"r²SCAN": 0.89, "LAK": 1.02, "HSE06": 0.89}}, {"line": "In 3d of atom 1", "is": "the most changed metal within 4 Å", "neighbours": "O at 2.12, 2.14, 2.15, 2.19, 2.29 and 2.45 Å; nearest metal Ga at 3.16 Å", "from_the_defect_Å": 2.88, "in_the_perfect_film": "O at 2.14, 2.15, 2.15, 2.17, 2.23 and 2.43 Å; nearest metal Ga at 3.04 Å", "moved_from_there_Å": 0.09, "initial-state_shift_in_r²SCAN_eV": 0.24, "of_which_the_change_from_the_perfect_film_eV": 0.31, "shift_with_the_hole_eV": {"r²SCAN": 0.31, "LAK": 0.31, "HSE06": 0.31}}], "other_atoms_within_4_Å": {"columns": "the atom (and its neighbours), its distance from the defect in Å, its initial-state shift in r²SCAN, and the change in that from the perfect film, in eV", "rows": ["O 87 (In2GaZn) 1.82 -0.40 0.15", "Ga 45 (6 O, was 5 O) 2.54 0.20 0.29", "Zn 67 (5 O, was 4 O) 2.61 0.24 0.21", "O 147 (In3Ga) 2.72 0.07 0.09", "O 104 (In2Ga2) 2.79 0.29 0.05", "Zn 64 (5 O) 2.84 -0.47 0.13", "In 6 (6 O) 2.90 -0.01 0.10", "O 112 (InGaZn) 2.90 -0.18 0.05", "O 164 (InGaZn2) 2.95 0.17 0.07", "In 18 (6 O) 3.06 0.55 0.06", "O 126 (In3Zn) 3.18 0.26 0.20", "O 109 (InGa2) 3.24 0.11 0.02", "Ga 48 (4 O) 3.32 -0.26 -0.06", "O 173 (In2Ga) 3.40 -0.18 0.33", "In 7 (6 O) 3.53 -0.07 0.03", "O 75 (InGaZn) 3.54 -0.07 0.04", "O 97 (In2GaZn) 3.58 0.49 0.18", "O 110 (In2GaZn, was In2Zn) 3.63 0.11 0.30", "Ga 34 (5 O) 3.65 0.24 0.12", "In 3 (5 O) 3.94 -0.13 0.05", "O 158 (InGa2) 3.97 -0.17 0.10", "Ga 40 (5 O) 3.97 0.20 -0.02", "O 96 (InGaZn, was InGaZn2) 3.98 -0.36 -0.22"]}, "initial-state_shifts_in_r²SCAN_of_the_cell's_101_O_other_than_a_hydroxyl's": {"mean_change_from_the_perfect_film_of_the_13_within_4_Å_eV": 0.1, "greatest_eV": {"here": 0.96, "at_the_same_sites_in_the_perfect_film": 1.01}, "number_over_+0.8_eV": {"here": 2, "at_the_same_sites_in_the_perfect_film": 2}}, "rough_addition_to_the_shifts_beside_the_defect_if_it_were_alone,_with_no_background_or_free_carriers,_as_a_point_charge_in_the_film's_calculated_static_permittivity_eV": 0.2, "mean_seconds_for_one_hole_on_16_vCPUs,_with_the_last_two_starting_from_r²SCAN's_orbitals": {"the start in PBEsol": 283, "r²SCAN": 462, "LAK": 520, "HSE06": 2884}, "run_times": ["r²SCAN ground state, with core levels and field gradients, in VASP, 2 runs (174 to 175 atoms): 633 to 768 s each on 16 vCPUs (Intel Xeon).", "single points with a core hole in r²SCAN, then LAK, then HSE06, in VASP, 2 runs (175 atoms): 3,194 to 5,108 s each on 16 vCPUs (AMD EPYC, Intel Xeon).", "LAK ground state, with core levels and field gradients, in VASP (175 atoms): 819 s on 16 vCPUs (AMD EPYC).", "HSE06 ground state, with core levels and field gradients, in VASP (175 atoms): 4,205 s on 16 vCPUs (AMD EPYC)."]}